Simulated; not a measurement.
{"formula": "K2LiInMo3O12", "space_group": "P2_1", "property": "Bader charges", "method": {"name": "r²SCAN, with Bader's analysis of the density", "program": "our DFT code", "known_error": "In our tests on over 100 crystals, our DFT code's and VASP's mean charges of an element differed by 0.01 e in the median, and by about 0.3 e at most, in perchlorates, where our DFT code's match a calculation with all the electrons."}, "notes": ["Sites are numbered by element in the order of the structure's list, and are given only where an element's atoms differ by 0.05 e or more.", "A Bader charge is not an oxidation state: in a salt it's usually smaller, and in an alloy it also counts how the atoms share the space.", "Our own script averages the atoms' charges, and gives any maximum of the density on a bond between two like atoms of a non-metal or metalloid to those atoms.", "The remaining notes are on the crystal's structure and ground state.", "In a wide-gap oxide of Ti, V, Nb, Ta, Mo or W, the gap in r²SCAN is typically 0 to 15% below the measured edge of absorption, by our tests."], "caution": "The crystal's structure or ground state is in some doubt; see the notes after the results.", "values": {"mean_charges_e": {"K": 0.89, "Li": 0.92, "In": 2.08, "Mo": 2.73, "O": -1.08}, "charges_of_unlike_sites_e": {"O1": -1.0, "O2": -1.12, "O3": -1.12, "O4": -1.15, "O5": -1.05, "O6": -0.99, "O7": -1.05, "O8": -1.12, "O9": -1.13, "O10": -1.01, "O11": -1.07, "O12": -1.15}, "mean_basin_volumes_Å3": {"K": 20.0, "Li": 3.3, "In": 11.4, "Mo": 11.0, "O": 17.8}}, "structure": {"cell": {"a": 7.009, "b": 9.278, "c": 10.191, "beta": 107.4}, "sites": [["K", "2a", 0.0941, -0.0567, 0.0927], ["K", "2a", 0.3351, 0.5, 0.7068], ["Li", "2a", 0.4546, 0.1503, 0.6298], ["In", "2a", 0.2238, 0.9072, 0.7604], ["Mo", "2a", 0.0709, 0.7145, 0.4256], ["Mo", "2a", 0.3021, 0.3285, 0.3119], ["Mo", "2a", 0.4513, 0.2176, 0.9545], ["O", "2a", 0.0322, 0.8749, 0.3343], ["O", "2a", 0.0633, 0.3974, 0.2095], ["O", "2a", 0.122, 0.7469, 0.6059], ["O", "2a", 0.1438, 0.0987, 0.6378], ["O", "2a", 0.2824, 0.6276, 0.4078], ["O", "2a", 0.2808, 0.3505, 0.9596], ["O", "2a", 0.3221, 0.3071, 0.4861], ["O", "2a", 0.3355, 0.727, 0.8946], ["O", "2a", 0.3331, 0.0432, 0.9399], ["O", "2a", 0.3293, 0.1594, 0.247], ["O", "2a", 0.4671, 0.7546, 0.1888], ["O", "2a", 0.4926, 0.9372, 0.7049]], "relaxed_in": "r²SCAN", "starting_structure": "a measured one from the Crystallography Open Database"}, "ground_state": {"method": "r²SCAN", "program": "our DFT code", "energy_above_hull_meV_per_atom": 0, "magnetic_order": "none"}, "notes_on_the_results": {"notes": ["The basins leave out 5% of the cell, where the density is under 0.001 electrons per bohr³.", "The remaining notes are on the crystal's structure and ground state.", "The crystal's relaxation moved far from the starting structure."]}, "run_times": {"this_property": ["Our DFT code, r²SCAN single point with Bader charges (38 atoms, 60 k-points): 41 s on 16 vCPUs (AMD EPYC)."]}}